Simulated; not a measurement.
{"formula": "C8H8Br2", "space_group": "P2_1/c", "property": "Bader charges", "method": {"name": "r²SCAN+rVV10, with Bader's analysis of the density", "program": "our DFT code", "known_error": "In our tests on over 100 crystals, our DFT code's and VASP's mean charges of an element differed by 0.01 e in the median, and by about 0.3 e at most, in perchlorates, where our DFT code's match a calculation with all the electrons."}, "notes": ["A Bader charge is not an oxidation state: in a salt it's usually smaller, and in an alloy it also counts how the atoms share the space.", "Our own script averages the atoms' charges, and gives any maximum of the density on a bond between two like atoms of a non-metal or metalloid to those atoms.", "The remaining notes are on the crystal's structure and ground state.", "In a crystal of molecules, the gap in r²SCAN+rVV10 was typically 35 to 45% narrower than by G₀W₀ in our tests."], "structure": {"cell": {"a": 8.66, "b": 4.5, "c": 10.455, "beta": 100.62}, "sites": [["C", "4e", 0.0191, 0.1992, 0.1033], ["C", "4e", 0.1304, 0.6521, 0.4708], ["C", "4e", 0.1481, 0.0491, 0.0743], ["C", "4e", 0.2675, 0.6821, 0.9418], ["H", "4e", 0.0345, 0.1425, 0.683], ["H", "4e", 0.2357, 0.4802, 0.8862], ["H", "4e", 0.264, 0.0884, 0.1316], ["H", "4e", 0.3565, 0.6381, 0.0276], ["Br", "4e", 0.3836, 0.5784, 0.3285]], "relaxed_in": "r²SCAN+rVV10", "starting_structure": "a measured one from the Crystallography Open Database"}, "values": {"mean_charges_e": {"C": -0.03, "H": 0.08, "Br": -0.19}, "mean_basin_volumes_Å3": {"C": 10.3, "H": 6.2, "Br": 34.2}}, "ground_state": {"method": "r²SCAN+rVV10", "program": "our DFT code", "energy_above_hull_meV_per_atom": 106, "magnetic_order": "none"}, "notes_on_the_results": {"notes": ["The remaining notes are on the crystal's structure and ground state.", "Its volume ends 7% smaller than in the measured structure from which it began. The calculation leaves out thermal and zero-point expansion."]}, "run_times": {"this_property": ["Our DFT code, r²SCAN+rVV10 single point with Bader charges (36 atoms, 96 k-points): 12 s on 16 vCPUs (Intel Xeon)."]}}